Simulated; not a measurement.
{"formula": "Ca3Pd2P4", "space_group": "C2/m", "property": "Bader charges", "method": {"name": "r²SCAN, with Bader's analysis of the density", "program": "our DFT code", "known_error": "In our tests on over 100 crystals, our DFT code's and VASP's mean charges of an element differed by 0.01 e in the median, and by about 0.3 e at most, in perchlorates, where our DFT code's match a calculation with all the electrons."}, "notes": ["Sites are numbered by element in the order of the structure's list, and are given only where an element's atoms differ by 0.05 e or more.", "A Bader charge is not an oxidation state: in a salt it's usually smaller, and in an alloy it also counts how the atoms share the space.", "Our own script averages the atoms' charges, and gives any maximum of the density on a bond between two like atoms of a non-metal or metalloid to those atoms.", "Electrons between the atoms, as in an electride, count as an atom's unless the density has a maximum there."], "structure": {"cell": {"a": 10.723, "b": 4.12, "c": 7.989, "beta": 99.3}, "sites": [["Ca", "2a", 0, 0, 0], ["Ca", "4i", 0.3352, 0, 0.3314], ["Pd", "4i", 0.389, 0, 0.7209], ["P", "4i", 0.054, 0, 0.3919], ["P", "4i", 0.277, 0, 0.9449]], "relaxed_in": "r²SCAN", "starting_structure": "a calculated one from the Alexandria database"}, "values": {"mean_charges_e": {"Ca": 1.44, "Pd": -0.63, "P": -0.76}, "charges_of_unlike_sites_e": {"P1": -0.8, "P2": -0.73}, "mean_basin_volumes_Å3": {"Ca": 13.3, "Pd": 22.4, "P": 22.4}}, "ground_state": {"method": "r²SCAN", "program": "our DFT code", "energy_above_hull_meV_per_atom": 10, "magnetic_order": "none"}, "run_times": {"this_property": ["Our DFT code, r²SCAN single point with Bader charges (9 atoms, 576 k-points): 11 s on 16 vCPUs (AMD EPYC)."]}}